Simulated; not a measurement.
{"formula": "Pd5Cu2", "space_group": "C2/c", "property": "orbital make-up of the electronic states", "method": {"name": "r²SCAN, with Löwdin's projections of the states", "program": "our DFT code", "known_error": "In our tests on 61 crystals, our DFT code and VASP agreed within 0.05 eV on a centre and 1 point on a share nine times in ten, but another choice of orbitals often changes a share by 10 to 60% of itself, and typically moves a centre by 0.1 eV, or by 0.3 for an early metal's d and 0.7 for a metal's p."}, "notes": ["Our DFT code projects the states on free atoms' orbitals, made orthogonal by Löwdin's method, and our own script averages over energy, so counts and shares are approximate.", "A shell's centre is the mean energy of the middle 80% of its filled states, over all its element's atoms, and its marks are the means around their 10% and 90% points. Its count includes its share of the bonds, so a formally empty shell has one too.", "Energies are from the Fermi level, and states are counted down to −12 eV. A shell may have gaps between its marks, so its centre is a mean and needn't be a level. Weight in a distant band can pull a mark far out, and the centre too.", "Densities of states are of both spins, and are converged to about 5%, except beside narrow peaks and in dips. Those at the Fermi level are averaged over about 0.1 eV, so beside a steep edge they take in its tail.", "The rest of the states lies in shells that aren't named, such as most elements' outer s, or in no orbital, as between the atoms. Most metals' empty p shells aren't projected on, so their neighbours' counts and shares take in part of that weight."], "caution": "The crystal's structure or ground state is in some doubt; see the notes after the results.", "values": {"filled_shells": {"Pd 4d": {"electrons_per_atom": 9.3, "centre_eV": -2.54, "lower_mark_eV": -4.6, "upper_mark_eV": -0.4}, "Cu 3d": {"electrons_per_atom": 9.8, "centre_eV": -1.98, "lower_mark_eV": -3.6, "upper_mark_eV": -0.7}}, "states_at_the_fermi_level_per_eV_per_atom": 1.04, "mean_states_per_eV_per_atom_in_ranges_from_the_fermi_level": {"−1.5 to 0 eV": 1.97, "−0.3 to 0 eV": 1.68, "0 to 0.3 eV": 0.71, "0 to 1.5 eV": 0.35}, "shares_at_the_fermi_level_percent": {"Pd 4d": 82, "Cu 3d": 10, "the rest": 9}, "states_at_the_fermi_level_per_eV_per_atom_of_its_element": {"Pd 4d": 1.19, "Cu 3d": 0.35}}, "structure": {"cell": {"a": 12.112, "b": 4.651, "c": 7.011, "beta": 93.34}, "sites": [["Pd", "4e", 0, 0.1817, 0.25], ["Pd", "8f", 0.1366, 0.1756, 0.9624], ["Pd", "8f", 0.215, 0.3327, 0.3219], ["Cu", "8f", 0.0704, 0.3279, 0.6078]], "relaxed_in": "r²SCAN", "starting_structure": "a calculated one from the Alexandria database"}, "ground_state": {"method": "r²SCAN", "program": "our DFT code", "energy_above_hull_meV_per_atom": 34, "magnetic_order": "ferromagnetic", "kind_of_order_is_decided_in_this_method": false}, "notes_on_the_results": {"notes": ["Within 1.5 eV of the Fermi level the density of states, per eV and atom and averaged over about 0.1 eV, is highest (2.30) at −0.60 eV. Within 1.5 eV of the Fermi level it is lowest (0.22) at +0.80 eV.", "The remaining notes are on the crystal's structure and ground state.", "The magnetic order is undecided, since the lowest states are too close to rank with confidence. DFT often gives a metal weak moments that the real one lacks, so this one's may not be real."]}, "run_times": {"this_property": ["Our DFT code, r²SCAN single point with density of states (14 atoms, 320 k-points, 2,250-point k-mesh for the density of states, spin-polarised): 2.4 min on 16 vCPUs (AMD EPYC)."]}}